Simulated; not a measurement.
{"formula": "C4H11NO4", "space_group": "Pca2_1", "property": "effective masses", "method": {"name": "r²SCAN+rVV10 without spin–orbit coupling or phonons, as the bare bands' conductivity masses, averaged over each edge's carriers at 300 K", "program": "The DFT code and BoltzTraP2 26.3.1"}, "notes": ["A carrier's mass is the harmonic mean over directions.", "The distance to the next band is the least at one k-point, among the states within 0.1 eV of the edge.", "A density-of-states mass gives the effective density of states at 300 K, and can lie under the conductivity mass where a band isn't parabolic.", "Coordinates of k are in the reciprocal axes of the conventional cell.", "The remaining notes are on the crystal's structure and ground state.", "In a crystal of molecules, the gap in r²SCAN+rVV10 was typically 35 to 45% narrower than by G₀W₀ in our tests."], "caution": "Some of these results are doubtful; see the notes after them.", "structure": {"cell": {"a": 10.162, "b": 5.463, "c": 11.269}, "sites": [["C", "4a", 0.0588, 0.0429, 0], ["C", "4a", 0.1395, 0.2241, 0.0722], ["C", "4a", 0.1509, 0.2912, 0.6766], ["C", "4a", 0.2255, 0.9181, 0.2133], ["H", "4a", 0.0189, 0.6881, 0.8821], ["H", "4a", 0.0657, 0.1957, 0.7123], ["H", "4a", 0.0825, 0.2998, 0.1456], ["H", "4a", 0.1226, 0.6334, 0.4245], ["H", "4a", 0.1205, 0.4191, 0.6078], ["H", "4a", 0.171, 0.3725, 0.0136], ["H", "4a", 0.1652, 0.7777, 0.1721], ["H", "4a", 0.1735, 0.0062, 0.2863], ["H", "4a", 0.1894, 0.0223, 0.5545], ["H", "4a", 0.2025, 0.3832, 0.7485], ["H", "4a", 0.1835, 0.8383, 0.746], ["O", "4a", 0.0305, 0.4157, 0.3239], ["O", "4a", 0.0583, 0.8954, 0.4773], ["O", "4a", 0.1135, 0.8485, 0.9683], ["O", "4a", 0.1488, 0.4744, 0.39], ["N", "4a", 0.2409, 0.1072, 0.623]], "relaxed_in": "r²SCAN+rVV10", "starting_structure": "a measured one from the Crystallography Open Database"}, "values": {"electron_mass_mₑ": 6.7, "electron_masses_by_direction_mₑ": {"along c": 4.8, "along a": 7.7, "along b": 9.1}, "electron_density_of_states_mass_mₑ": 8.2, "effective_density_of_conduction_states_at_300_K_per_cm3": 5.9e+20, "conduction_bottom_at": "near k = (0, 0.33, 0)", "distance_to_the_next_conduction_band_eV": 0.0, "hole_mass_mₑ": 7.1, "hole_masses_by_direction_mₑ": {"along c": 4.9, "along a": 6.9, "along b": 14}, "hole_density_of_states_mass_mₑ": 6.2, "effective_density_of_valence_states_at_300_K_per_cm3": 3.9e+20, "valence_top_at": "zone-boundary point k = (0, 0.5, 0)", "distance_to_the_next_valence_band_eV": 0.0}, "ground_state": {"method": "r²SCAN+rVV10", "program": "dft", "energy_above_hull_meV_per_atom": 275, "magnetic_order": "none"}, "notes_on_the_results": {"notes": ["HSE06 puts the conduction bottom at zone-boundary point k = (0, 0.5, 0), so the electrons' masses may differ from these.", "The remaining notes are on the crystal's structure and ground state.", "Its volume ends 8% smaller than in the measured structure from which it began. The calculation leaves out thermal and zero-point expansion."], "on_the_method": {"known_error": "We have no test on crystals of molecules or on bands as narrow as its electrons' and holes', whose masses depend strongly on the functional, and whose real carriers often hop as small polarons."}}, "run_times": {"this_property": ["r²SCAN+rVV10 single point with band energies, 6 runs (80 atoms, 16 k-points): from 29 s (bands at 1 k-point) to 3.5 min (bands at 145 k-points) on 16 vCPUs (Intel Xeon), summing to 13 min.", "BoltzTraP2, band interpolation and Boltzmann transport (80 atoms, 14 bands, 339 irreducible k-points): 5 s on 4 vCPUs (AMD EPYC).", "Together these used 3.3 vCPU-hours."]}}